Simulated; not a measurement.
{"series": "Mn adatoms on W(110), under strain", "what_changes": "the biaxial strain", "about": "These values are gathered from the members' own records, and the series may have further members that aren't given here. A pair of members is compared in the methods that have both. The methods disagree on it if two put it in opposite orders, each by more than any stated margin, and it's otherwise too close to tell if one is within that margin. Signs are counted likewise. A percentage is null where the mean size is within the margin. Agreement between methods doesn't show that they're right.", "quantities": [{"quantity": "barrier for hopping, in the easiest direction, in eV", "methods_and_checks": [{"for": ["3% of biaxial compression", "1.5% of biaxial compression", "1.5% of biaxial tension", "3% of biaxial tension"], "about": "Plane-wave PAW in the DFT code. Sites and paths were searched on a learned potential that was corrected to each member's first method, and were converged in every semilocal one, while any hybrid's values are single points. A barrier for hopping is the highest saddle on the lowest route that was found from the adatom's lowest site to a copy of it, less that site's energy. On flat faces, mostly of metals, r²SCAN+rVV10's barriers have a median error of 26% against 87 measurements, which misses our mark of 20%. No strained, capped, alloyed or partly covered metal was among them."}, {"for": ["no strain"], "about": "Plane-wave PAW in the DFT code. Sites and paths were searched on a learned potential that was corrected to each member's first method, and were converged in every semilocal one, while any hybrid's values are single points. A barrier for hopping is the highest saddle on the lowest route that was found from the adatom's lowest site to a copy of it, less that site's energy. On flat faces, mostly of metals, r²SCAN+rVV10's barriers have a median error of 26% against 87 measurements, which misses our mark of 20%."}], "members": [{"member": "3% of biaxial compression", "r²SCAN+rVV10": 0.335, "PBEsol": 0.413, "RPBE": 0.336}, {"member": "1.5% of biaxial compression", "r²SCAN+rVV10": 0.34, "PBEsol": 0.417, "RPBE": 0.339}, {"member": "no strain", "r²SCAN+rVV10": 0.344, "PBEsol": 0.417, "RPBE": 0.339}, {"member": "1.5% of biaxial tension", "r²SCAN+rVV10": 0.352, "PBEsol": 0.413, "RPBE": 0.338}, {"member": "3% of biaxial tension", "note": "Its own record lists a doubt.", "r²SCAN+rVV10": 0.359, "PBEsol": 0.411, "RPBE": 0.337}], "agreement": {"margin": 0.02, "all methods": {"on_each_member's_sign": {"agree": 5, "disagree": 0}, "on_each_pair's_order": {"agree": 0, "disagree": 0, "too_close_to_tell": 10}}, "PBEsol against r²SCAN+rVV10": {"on_each_member's_sign": {"agree": 5, "disagree": 0}, "on_each_pair's_order": {"agree": 0, "disagree": 0, "too_close_to_tell": 10}, "mean_difference": 0.0682, "mean_absolute_difference_as_percent_of_the_mean_size": 19.7, "mean_absolute_difference_in_changes_between_members_as_percent_of_their_mean_size": null}, "RPBE against r²SCAN+rVV10": {"on_each_member's_sign": {"agree": 5, "disagree": 0}, "on_each_pair's_order": {"agree": 0, "disagree": 0, "too_close_to_tell": 10}, "mean_difference": -0.0082, "mean_absolute_difference_as_percent_of_the_mean_size": 2.5, "mean_absolute_difference_in_changes_between_members_as_percent_of_their_mean_size": null}}}, {"quantity": "adsorption energy, in eV", "methods_and_checks": ["Plane-wave PAW in the DFT code. Sites and paths were searched on a learned potential that was corrected to each member's first method, and were converged in every semilocal one, while any hybrid's values are single points. An adsorption energy is from the clean slab and the free atom, and is negative where the atom binds. Against 26 measured adsorption energies of metal atoms, nearly all on metals, r²SCAN+rVV10's median error is 26% (0.53 eV; always guessing the measured median gives 15%), and it binds too strongly in 21. That misses our mark of 10%."], "members": [{"member": "3% of biaxial compression", "r²SCAN+rVV10": -3.464, "PBEsol": -3.884, "RPBE": -3.04}, {"member": "1.5% of biaxial compression", "r²SCAN+rVV10": -3.529, "PBEsol": -3.931, "RPBE": -3.078}, {"member": "no strain", "r²SCAN+rVV10": -3.56, "PBEsol": -3.974, "RPBE": -3.106}, {"member": "1.5% of biaxial tension", "r²SCAN+rVV10": -3.596, "PBEsol": -4.008, "RPBE": -3.136}, {"member": "3% of biaxial tension", "note": "Its own record lists a doubt.", "r²SCAN+rVV10": -3.61, "PBEsol": -4.013, "RPBE": -3.134}], "agreement": {"margin": 0.02, "all methods": {"on_each_member's_sign": {"agree": 5, "disagree": 0}, "on_each_pair's_order": {"agree": 9, "disagree": 0, "too_close_to_tell": 1}}, "PBEsol against r²SCAN+rVV10": {"on_each_member's_sign": {"agree": 5, "disagree": 0}, "on_each_pair's_order": {"agree": 9, "disagree": 0, "too_close_to_tell": 1}, "mean_difference": -0.41, "mean_absolute_difference_as_percent_of_the_mean_size": 11.5, "mean_absolute_difference_in_changes_between_members_as_percent_of_their_mean_size": 13.1}, "RPBE against r²SCAN+rVV10": {"on_each_member's_sign": {"agree": 5, "disagree": 0}, "on_each_pair's_order": {"agree": 9, "disagree": 0, "too_close_to_tell": 1}, "mean_difference": 0.453, "mean_absolute_difference_as_percent_of_the_mean_size": 12.8, "mean_absolute_difference_in_changes_between_members_as_percent_of_their_mean_size": 31.5}}}]}